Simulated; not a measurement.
{"formula": "Nd2CuO4", "space_group": "I4/mmm", "property": "relaxed structure and ground state", "method": {"name": "revPBE+D3", "program": "our DFT code", "in_general": "The crystal is relaxed with density functional theory in our DFT code, a plane-wave PAW code, using revPBE+D3, with spin. That is revPBE, a GGA functional, with the D3(BJ) correction for dispersion forces. DFT starts from a learned potential's guess (PET-MAD or PET-OMat) where that lies near the starting structure, and from the starting structure too where the guess goes far. A few collinear magnetic orders are tried wherever a moment survives, and the relaxation keeps the starting symmetry unless such an order lowers it. All this is at 0 K, for perfectly ordered crystals, without zero-point energy, spin–orbit coupling or a Hubbard U.", "caveats": ["Holding 4f in the core can leave false steps in formation energy against La and Lu, which keep it in the valence. We haven't measured them in revPBE+D3. A frozen 4f shell overstates the lanthanides' contraction. In our r²SCAN tests against measured cells, insulators' volumes were typically 2% too large with Pr or Nd and 1 to 2% too small with Dy to Tm, against 0.5% too large with Y, La or Lu.", "The ground state's runs didn't search the filling of the open d or f shell, so a state of lower energy, perhaps with a gap, may have been missed.", "Our PAW files hold the 4f electrons of Nd in the core, as those of a trivalent ion, so its 4f moments and levels are left out unless a method treats that shell by name."]}, "notes": ["Nd is calculated as trivalent, with its 4f electrons held in the core, so their moment and levels are left out. Its PAW file is pslibrary's, regenerated by Quantum ESPRESSO 7.5's atomic code with an added f projector that was set by agreement with VASP.", "Holding 4f in the core can leave false steps in formation energy against La and Lu, which keep it in the valence. We haven't measured them in revPBE+D3. A frozen 4f shell overstates the lanthanides' contraction. In our r²SCAN tests against measured cells, insulators' volumes were typically 2% too large with Pr or Nd and 1 to 2% too small with Dy to Tm, against 0.5% too large with Y, La or Lu."], "structure": {"cell": {"a": 3.959, "c": 12.222}, "sites": [["Nd", "4e", 0, 0, 0.3506], ["Cu", "2a", 0, 0, 0], ["O", "4c", 0, 0.5, 0], ["O", "4d", 0, 0.5, 0.25]], "relaxed_in": "revPBE+D3", "starting_structure": "a measured one from the Crystallography Open Database", "before_relaxation": {"space_group": "I4/mmm", "cell": {"a": 3.949, "c": 12.187}, "sites": [["Nd", "4e", 0, 0, 0.3511], ["Cu", "2a", 0, 0, 0], ["O", "4c", 0, 0.5, 0], ["O", "4d", 0, 0.5, 0.25]]}}, "values": {"volume_Å3_per_atom": 13.68, "density_g_per_cm3": 7.21, "formation_energy_eV_per_atom": -2.504, "band_gap_eV": 0.0, "magnetic_order_without_4f_moments": "antiferromagnetic", "net_spin_moment_without_4f_moments_μB_per_formula_unit": 0.0, "largest_atomic_spin_moment_without_4f_moments_μB": 0.06}, "measured": ["Measured at 293 K: a = 3.949 Å and c = 12.187 Å (Makarova et al., Acta Crystallographica B, 1996; COD 2101454). The relaxed volume is 0.8% larger. In the measured cell, the relaxed fractional coordinates put every atom within 0.01 Å of its measured place."], "notes_on_the_results": {"notes": ["Relaxed Nd₂CuO₄: space group I4/mmm, 7 atoms in the primitive cell, 13.68 Å³ per atom, 7.21 g/cm³", "Neighbours: Nd has 8 O (4 at 2.33 and 4 at 2.69 Å) [NdO₈ cube]. Cu has 4 O at 1.98 Å [CuO₄ square]. O1 has 2 Cu at 1.98 Å (180° apart) and 4 Nd at 2.69 Å. O2 has 4 Nd at 2.33 Å. The shortest Nd–Cu distance is 3.34 Å, Nd–Nd 3.65 Å and Cu–Cu 3.96 Å.", "Formation energy: −2.504 eV per atom, from double hcp Nd (space group P6_3/mmc), fcc Cu (space group Fm-3m) and O₂ molecules.", "Magnetism: undecided, since the lowest states are too close to rank with confidence. The results here are for one of them, which is antiferromagnetic, with no net moment. Spins are opposed in all of the Cu–Cu pairs at 3.96 Å and in none at 5.60 Å. The spins form alternating (110) layers, 2.8 Å apart. The pairs that O bridges at over 140° are Cu–O–Cu at 3.96 Å (180°), all opposed. The moments within atomic spheres, whose radii are about 0.4 of each atom's shortest bond and so grow with it, are Cu ±0.06 μB. Nd's 4f moment is left out, since its 4f electrons are held in the core.", "This is the lowest state found from five collinear starts. On the structure relaxed from parallel spins, rougher runs with fewer k-points give the states these energies in meV per Cu, by the share of Cu–Cu pairs that are opposed: this order (all at 3.96 Å), −10.2; no moments, 0. With the full k-points, and relaxed only where that promised a gain, this state lies 0.4 meV per Cu below the state without moments. This order promised next to none, so its structure is the one to which the parallel start relaxed.", "Band gap (revPBE+D3): none, so it is a metal. Its electrons could fill whole bands, but these overlap the next by at least 0.88 eV. The density of states at the Fermi level, averaged over about 0.1 eV, is 0.11 per eV per atom."]}, "run_times": {"this_calculation": ["Our DFT code, revPBE+D3 single point, 10 runs: from 2 s (7 atoms, 243 k-points, light settings) to 21 s (14 atoms, 128 k-points, spin-polarised, light settings) on 4 vCPUs (Intel Xeon), summing to 84 s.", "Our DFT code, revPBE+D3 single point, 4 runs (14 atoms, spin-polarised): from 10 s (512 k-points) to 60 s (504 k-points) on 16 vCPUs, summing to 2.4 min.", "Our DFT code, revPBE+D3 relaxation (7 atoms, 400 k-points, 7 steps): 21 s on 4 vCPUs (Intel Xeon).", "Our DFT code, revPBE+D3 single point with band energies (14 atoms, 512 k-points, bands at 211 k-points, spin-polarised): 27 s on 16 vCPUs (Intel Xeon).", "s-dftd3, D3 dispersion energies at several volumes (7 atoms): 1 s on 4 vCPUs (AMD EPYC).", "Together these used 52 vCPU-minutes."]}}